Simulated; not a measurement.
{"formula": "Ca2MgFeSi4O12", "space_group": "C2", "property": "infrared spectrum", "method": {"name": "r²SCAN+U (U = 2.5 eV on Fe), from the harmonic vibrations at Γ and the Born charges, with those charges from Berry phases, and with the electronic permittivity in HSE06", "program": "dft", "known_error": "In our tests of r²SCAN on 200 measured infrared and Raman lines of 41 crystals, half of the frequencies were within 1.6% and nine in ten within 7%, soft ones worst, but no intensity was compared with a measurement; none of those tests was on a magnet."}, "notes": ["In our tests HSE06's electronic permittivity was 5% below the measured one in MnO, and 7 to 25% below PBEsol+U's in four oxides.", "By symmetry, the optical modes are 27A + 30B, seen in both Raman and infrared spectra.", "Only a few kinds of bond are examined in naming a mode's motion, so it may also stretch others.", "The lines are at their harmonic, transverse frequencies. Stability away from Γ wasn't calculated. Intensities are areas, averaged over directions and for a mole of the formula as it's written. A relative one has the largest as 100. Brackets give the direction of the field that is absorbed. Only the main shares of the kinetic energy are given.", "The remaining notes are on the crystal's structure and ground state.", "In our tests on oxides, the gap in r²SCAN with a U missed measured ones by 0.5 eV on average, and was about as often too wide as too narrow.", "r²SCAN+U can choose the wrong magnetic order, or give one to a crystal that really has none."], "structure": {"cell": {"a": 9.8, "b": 8.974, "c": 5.265, "beta": 105.48}, "sites": [["Ca", "2a", 0, 0, 0], ["Ca", "2b", 0, 0.6004, 0.5], ["Mg", "2a", 0, 0.39, 0], ["Fe", "2b", 0, 0.2064, 0.5], ["Si", "4c", 0.2119, 0.7047, 0.0156], ["Si", "4c", 0.2136, 0.8905, 0.5183], ["O", "4c", 0.1165, 0.3897, 0.3915], ["O", "4c", 0.1186, 0.211, 0.9053], ["O", "4c", 0.1363, 0.5493, 0.9274], ["O", "4c", 0.1382, 0.0457, 0.4274], ["O", "4c", 0.1482, 0.816, 0.7516], ["O", "4c", 0.1511, 0.7797, 0.2543]], "relaxed_in": "r²SCAN+U (U = 2.5 eV on Fe)", "starting_structure": "a calculated one from the Materials Project"}, "values": {"infrared_active_lines": 57, "strongest_line_cm-1": 861, "its_intensity_km_per_mol": 2146, "total_intensity_km_per_mol": 14099, "highest_polar_longitudinal_frequency_cm-1": 1136, "lines": [{"frequency_cm-1": 109, "symmetry": "B (⊥ b)", "relative_intensity": 0, "raman_active": true, "kinetic_energy": "Ca 67%"}, {"frequency_cm-1": 125, "symmetry": "B (⊥ b)", "relative_intensity": 13, "raman_active": true, "kinetic_energy": "Ca 56%, O 32%"}, {"frequency_cm-1": 131, "symmetry": "A (∥ b)", "relative_intensity": 0, "raman_active": true, "kinetic_energy": "O 71%, Si 28%"}, {"frequency_cm-1": 152, "symmetry": "B (⊥ b)", "relative_intensity": 1, "raman_active": true, "kinetic_energy": "O 58%, Ca 19%, Si 17%"}, {"frequency_cm-1": 156, "symmetry": "B (⊥ b)", "relative_intensity": 0, "raman_active": true, "kinetic_energy": "O 68%"}, {"frequency_cm-1": 163, "symmetry": "B (⊥ b)", "relative_intensity": 4, "raman_active": true, "kinetic_energy": "O 42%, Fe 40%"}, {"frequency_cm-1": 173, "symmetry": "A (∥ b)", "relative_intensity": 0, "raman_active": true, "kinetic_energy": "Ca 58%, O 25%, Si 15%"}, {"frequency_cm-1": 187, "symmetry": "A (∥ b)", "relative_intensity": 3, "raman_active": true, "kinetic_energy": "Fe 50%, O 37%"}, {"frequency_cm-1": 187, "symmetry": "B (⊥ b)", "relative_intensity": 1, "raman_active": true, "kinetic_energy": "Ca 57%, O 22%"}, {"frequency_cm-1": 216, "symmetry": "A (∥ b)", "relative_intensity": 14, "raman_active": true, "kinetic_energy": "Ca 49%, O 31%"}, {"frequency_cm-1": 225, "symmetry": "B (⊥ b)", "relative_intensity": 0, "raman_active": true, "kinetic_energy": "O 35%, Fe 33%, Ca 23%"}, {"frequency_cm-1": 233, "symmetry": "A (∥ b)", "relative_intensity": 3, "raman_active": true, "kinetic_energy": "O 46%, Ca 21%, Si 18%"}, {"frequency_cm-1": 235, "symmetry": "A (∥ b)", "relative_intensity": 0, "raman_active": true, "kinetic_energy": "O 60%, Si 27%"}, {"frequency_cm-1": 245, "symmetry": "B (⊥ b)", "relative_intensity": 5, "raman_active": true, "kinetic_energy": "O 39%, Fe 26%, Mg 18%"}, {"frequency_cm-1": 260, "symmetry": "B (⊥ b)", "relative_intensity": 0, "raman_active": true, "kinetic_energy": "O 75%, Ca 19%"}, {"frequency_cm-1": 280, "symmetry": "B (⊥ b)", "relative_intensity": 14, "raman_active": true, "kinetic_energy": "O 46%, Fe 21%, Ca 20%"}, {"frequency_cm-1": 282, "symmetry": "A (∥ b)", "relative_intensity": 2, "raman_active": true, "kinetic_energy": "O 54%, Fe 17%, Ca 17%"}, {"frequency_cm-1": 290, "symmetry": "B (⊥ b)", "relative_intensity": 7, "raman_active": true, "kinetic_energy": "O 51%, Ca 35%"}, {"frequency_cm-1": 303, "symmetry": "A (∥ b)", "relative_intensity": 0, "raman_active": true, "kinetic_energy": "O 87%"}, {"frequency_cm-1": 312, "symmetry": "B (⊥ b)", "relative_intensity": 22, "raman_active": true, "kinetic_energy": "O 51%, Mg 18%, Si 18%"}, {"frequency_cm-1": 316, "symmetry": "A (∥ b)", "relative_intensity": 2, "raman_active": true, "kinetic_energy": "O 80%"}, {"frequency_cm-1": 328, "symmetry": "A (∥ b)", "relative_intensity": 5, "raman_active": true, "kinetic_energy": "O 47%, Mg 41%"}, {"frequency_cm-1": 341, "symmetry": "B (⊥ b)", "relative_intensity": 2, "raman_active": true, "kinetic_energy": "Mg 54%, O 31%"}, {"frequency_cm-1": 344, "symmetry": "B (⊥ b)", "relative_intensity": 2, "raman_active": true, "kinetic_energy": "O 75%"}, {"frequency_cm-1": 351, "symmetry": "A (∥ b)", "relative_intensity": 0, "raman_active": true, "kinetic_energy": "O 79%"}, {"frequency_cm-1": 361, "symmetry": "B (⊥ b)", "relative_intensity": 13, "raman_active": true, "kinetic_energy": "O 67%, Mg 21%"}, {"frequency_cm-1": 364, "symmetry": "A (∥ b)", "relative_intensity": 1, "raman_active": true, "kinetic_energy": "O 98%"}, {"frequency_cm-1": 379, "symmetry": "B (⊥ b)", "relative_intensity": 1, "raman_active": true, "kinetic_energy": "O 75%"}, {"frequency_cm-1": 384, "symmetry": "A (∥ b)", "relative_intensity": 0, "raman_active": true, "kinetic_energy": "O 76%"}, {"frequency_cm-1": 406, "symmetry": "B (⊥ b)", "relative_intensity": 11, "raman_active": true, "kinetic_energy": "O 75%, Mg 18%"}, {"frequency_cm-1": 407, "symmetry": "A (∥ b)", "relative_intensity": 8, "raman_active": true, "kinetic_energy": "O 67%, Si 27%"}, {"frequency_cm-1": 442, "symmetry": "B (⊥ b)", "relative_intensity": 44, "raman_active": true, "kinetic_energy": "O 65%, Si 30%"}, {"frequency_cm-1": 443, "symmetry": "B (⊥ b)", "relative_intensity": 37, "raman_active": true, "kinetic_energy": "O 62%, Si 27%"}, {"frequency_cm-1": 466, "symmetry": "A (∥ b)", "relative_intensity": 34, "raman_active": true, "kinetic_energy": "O 68%, Si 27%"}, {"frequency_cm-1": 487, "symmetry": "B (⊥ b)", "relative_intensity": 9, "raman_active": true, "kinetic_energy": "O 70%, Si 22%"}, {"frequency_cm-1": 492, "symmetry": "A (∥ b)", "relative_intensity": 13, "raman_active": true, "kinetic_energy": "O 83%, Si 16%"}, {"frequency_cm-1": 499, "symmetry": "A (∥ b)", "relative_intensity": 5, "raman_active": true, "kinetic_energy": "O 77%, Si 23%"}, {"frequency_cm-1": 505, "symmetry": "B (⊥ b)", "relative_intensity": 3, "raman_active": true, "kinetic_energy": "O 89%"}, {"frequency_cm-1": 505, "symmetry": "A (∥ b)", "relative_intensity": 1, "raman_active": true, "kinetic_energy": "O 92%"}, {"frequency_cm-1": 525, "symmetry": "A (∥ b)", "relative_intensity": 0, "raman_active": true, "kinetic_energy": "O 65%, Si 31%"}, {"frequency_cm-1": 549, "symmetry": "B (⊥ b)", "relative_intensity": 0, "raman_active": true, "kinetic_energy": "O 71%, Si 24%"}, {"frequency_cm-1": 621, "symmetry": "B (⊥ b)", "relative_intensity": 13, "raman_active": true, "kinetic_energy": "O 62%, Si 35%"}, {"frequency_cm-1": 657, "symmetry": "A (∥ b)", "relative_intensity": 0, "raman_active": true, "kinetic_energy": "O 68%, Si 30%"}, {"frequency_cm-1": 674, "symmetry": "A (∥ b)", "relative_intensity": 4, "raman_active": true, "kinetic_energy": "Si 84%, O 15%", "motion": "stretches Si–O"}, {"frequency_cm-1": 706, "symmetry": "B (⊥ b)", "relative_intensity": 0, "raman_active": true, "kinetic_energy": "Si 80%, O 20%", "motion": "stretches Si–O"}, {"frequency_cm-1": 861, "symmetry": "B (⊥ b)", "relative_intensity": 100, "raman_active": true, "kinetic_energy": "O 80%, Si 20%", "motion": "stretches Si–O"}, {"frequency_cm-1": 862, "symmetry": "A (∥ b)", "relative_intensity": 0, "raman_active": true, "kinetic_energy": "O 80%, Si 20%", "motion": "stretches Si–O"}, {"frequency_cm-1": 888, "symmetry": "B (⊥ b)", "relative_intensity": 2, "raman_active": true, "kinetic_energy": "O 77%, Si 23%", "motion": "stretches Si–O"}, {"frequency_cm-1": 909, "symmetry": "A (∥ b)", "relative_intensity": 31, "raman_active": true, "kinetic_energy": "O 81%, Si 19%", "motion": "stretches Si–O"}, {"frequency_cm-1": 951, "symmetry": "B (⊥ b)", "relative_intensity": 54, "raman_active": true, "kinetic_energy": "O 72%, Si 28%", "motion": "stretches Si–O"}, {"frequency_cm-1": 959, "symmetry": "A (∥ b)", "relative_intensity": 37, "raman_active": true, "kinetic_energy": "O 88%", "motion": "stretches Si–O"}, {"frequency_cm-1": 966, "symmetry": "B (⊥ b)", "relative_intensity": 15, "raman_active": true, "kinetic_energy": "O 83%, Si 17%", "motion": "stretches Si–O"}, {"frequency_cm-1": 1010, "symmetry": "A (∥ b)", "relative_intensity": 0, "raman_active": true, "kinetic_energy": "O 70%, Si 29%", "motion": "stretches Si–O"}, {"frequency_cm-1": 1027, "symmetry": "B (⊥ b)", "relative_intensity": 21, "raman_active": true, "kinetic_energy": "O 56%, Si 44%", "motion": "stretches Si–O"}, {"frequency_cm-1": 1033, "symmetry": "A (∥ b)", "relative_intensity": 4, "raman_active": true, "kinetic_energy": "O 55%, Si 45%", "motion": "stretches Si–O"}, {"frequency_cm-1": 1049, "symmetry": "B (⊥ b)", "relative_intensity": 51, "raman_active": true, "kinetic_energy": "O 56%, Si 44%", "motion": "stretches Si–O"}, {"frequency_cm-1": 1063, "symmetry": "A (∥ b)", "relative_intensity": 42, "raman_active": true, "kinetic_energy": "O 57%, Si 43%", "motion": "stretches Si–O"}]}, "ground_state": {"method": "r²SCAN+U", "program": "dft", "energy_above_hull_meV_per_atom": 1, "magnetic_order": "antiferromagnetic"}, "notes_on_the_results": {"notes": ["The Born charges, as means over directions and each element's atoms, are 2.47 for Ca, 2.14 for Mg, 2.28 for Fe, 3.21 for Si and −1.85 for O. A line's dipole needn't follow from the mean Born charges, since their principal values run from −2.86 to −1.36 for O."]}, "run_times": {"this_property": ["r²SCAN+U finite-difference Γ-point phonons with their ground state (40 atoms, 24 k-points, spin-polarised): 30 min on 16 vCPUs (AMD EPYC).", "r²SCAN+U single point with Berry-phase polarisation, 61 runs (40 atoms, 45 k-points, spin-polarised): 16 s to 2.3 min each on 16 vCPUs, summing to 68 min.", "HSE06 single point (40 atoms, 6 k-points, spin-polarised): 4.3 min on 16 vCPUs (AMD EPYC).", "HSE06 DFPT permittivity and Born charges with their ground state (40 atoms, 6 k-points, spin-polarised): 12 min on 32 vCPUs (AMD EPYC).", "Together these used 34 vCPU-hours."]}}